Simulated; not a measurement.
{"formula": "TaRu2Zn", "space_group": "Fm-3m", "property": "plasma frequency and Fermi velocity", "method": {"name": "r²SCAN", "program": "The DFT code and BoltzTraP2 26.3.1", "known_error": "In our tests on 28 metals, its plasma frequencies missed the measured ones by 13% in the median and were mostly too high, most of all in the magnets Fe and FeSn, at 1.7 and 2.6 times the measured."}, "notes": ["BoltzTraP2 interpolated the bands from 120 irreducible k-points. The sums over the Fermi surface are at 300 K, without spin–orbit coupling. The plasma frequency is Drude's, unscreened. All electrons are taken to have one mean free path λ, which isn't calculated. Correlations that make electrons heavier are left out."], "structure": {"cell": {"a": 6.142}, "sites": [["Ta", "4a", 0, 0, 0], ["Ru", "8c", 0.25, 0.25, 0.25], ["Zn", "4b", 0.5, 0.5, 0.5]], "relaxed_in": "r²SCAN", "starting_structure": "a calculated one from the Open Quantum Materials Database"}, "values": {"plasma_frequency_eV": 4.82, "rms_fermi_velocity_1e5_m_per_s": 3.92, "resistivity_times_mean_free_path_1e-16_ohm_m2": 9.02}, "ground_state": {"method": "r²SCAN", "program": "dft", "energy_above_hull_meV_per_atom": 8, "magnetic_order": "none"}, "notes_on_the_results": {"notes": ["On their own k-mesh, these sums have 0.84 states per eV and atom at the Fermi level.", "The remaining notes are on the crystal's structure and ground state.", "The crystal lies 8 meV per atom above another structure of this formula, one from OQMD in space group P4/mmm."]}, "run_times": {"this_property": ["r²SCAN single point with band energies, 3 runs (4 atoms, 9×9×9 k-mesh): from 7 s (bands at 56 k-points) to 14 s (bands at 320 k-points) on 4 vCPUs (Intel Xeon), summing to 28 s.", "BoltzTraP2, band interpolation and Boltzmann transport, 2 runs (4 atoms, 3 bands): 7 s (56 irreducible k-points) and 10 s (120 irreducible k-points) on 4 vCPUs (AMD EPYC).", "Together these used 3.0 vCPU-minutes."]}}